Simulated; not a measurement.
{"formula": "YInTe2", "space_group": "C2/m", "property": "effective masses", "method": {"name": "r²SCAN+rVV10 without spin–orbit coupling or phonons, as the bare bands' conductivity masses, averaged over each edge's carriers at 300 K", "program": "The DFT code and BoltzTraP2 26.3.1", "known_error": "In our tests against HSE06 with spin–orbit coupling, r²SCAN's mean masses were 8% off for the electrons of 12 semiconductors and 13% off for the holes of nine, which were mostly too light."}, "notes": ["A carrier's mass is the harmonic mean over directions.", "The distance to the next band is the least at one k-point, among the states within 0.1 eV of the edge.", "Spin–orbit coupling on its heavy atoms can change the masses markedly.", "Coordinates of k are in the reciprocal axes of the conventional cell.", "The remaining notes are on the crystal's structure and ground state.", "Without spin–orbit coupling, a narrow gap in r²SCAN+rVV10 of a compound of Sb, Te, Hg or Tl can be too wide as well as too narrow.", "With spin–orbit coupling a gap in r²SCAN+rVV10 is usually too narrow, so it needn't be nearer the real one than the gap without."], "structure": {"cell": {"a": 16.956, "b": 4.356, "c": 7.592, "beta": 100.57}, "sites": [["Y", "4i", 0.2483, 0, 0.2505], ["In", "4i", 0.4803, 0, 0.6982], ["Te", "4i", 0.143, 0, 0.5398], ["Te", "4i", 0.3559, 0, 0.9612]], "relaxed_in": "r²SCAN+rVV10", "starting_structure": "a calculated one from the Alexandria database"}, "values": {"electron_mass_mₑ": 0.56, "electron_masses_by_direction_mₑ": {"at 12° from the normal to the ab plane": 0.39, "along b": 0.55, "at 12° from a": 1.1}, "electron_density_of_states_mass_mₑ": 1.1, "effective_density_of_conduction_states_at_300_K_per_cm3": 2.7e+19, "conduction_bottom_at": "zone-boundary point k = (1, 0, 0)", "distance_to_the_next_conduction_band_eV": 0.11, "hole_mass_mₑ": 0.42, "hole_masses_by_direction_mₑ": {"at 11° from the normal to the bc plane": 0.22, "along b": 0.55, "at 11° from c": 1.2}, "hole_density_of_states_mass_mₑ": 0.69, "effective_density_of_valence_states_at_300_K_per_cm3": 1.4e+19, "valence_top_at": "zone-boundary point k = (1, 0, 0)", "distance_to_the_next_valence_band_eV": 0.57}, "ground_state": {"method": "r²SCAN+rVV10", "program": "dft", "energy_above_hull_meV_per_atom": 50, "magnetic_order": "none"}, "notes_on_the_results": {"notes": ["The remaining notes are on the crystal's structure and ground state.", "Another structure of this formula, one built by analogy with a form of TlYTe₂, in space group R-3m, lies 31 meV per atom below the crystal."]}, "run_times": {"this_property": ["r²SCAN+rVV10 single point with band energies, 6 runs (8 atoms, 96 k-points): from 7 s (bands at 46 k-points) to 20 s (bands at 320 k-points) on 16 vCPUs (AMD EPYC), summing to 87 s.", "r²SCAN+rVV10 single point with band energies (8 atoms, 96 k-points, bands at 1 k-point): 12 s on 4 vCPUs (AMD EPYC).", "BoltzTraP2, band interpolation and Boltzmann transport (8 atoms, 3 bands, 618 irreducible k-points): 25 s on 4 vCPUs (AMD EPYC).", "Together these used 26 vCPU-minutes."]}}